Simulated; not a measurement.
{"formula": "V3PdC", "space_group": "C2/m", "property": "relaxed structure and formation energy", "method": {"name": "r²SCAN", "program": "dft", "known_error": "On magnetic metals in our tests, it missed measured formation enthalpies by 0.08 eV per atom and volumes by 2% on average. Its competing phases and elements may have used any of our builds. Put on one zero, their energies agreed within 0.13 meV per atom in nine of ten, but about one magnetic run in fifty ended in another state."}, "notes": ["A learned potential took the relaxation's first steps, and DFT finished it. No distortion of lower symmetry was looked for, except any that an order of spins or orbitals brings, so the crystal may be unstable against one.", "The hull is built from a list of measured and predicted phases of these elements, in the same method. Most of those were relaxed by a learned potential and then loosely by DFT, which in a few left the potential's cell as it was.", "In our tests the cohesive energies of 22 transition metals missed by 0.4 eV per atom on average, and a compound carries its elements' errors in proportion.", "The states at the Fermi level are averaged over about 0.1 eV.", "A label such as V1 counts that element's sites, in the structure's order.", "Our list of phases has no other structure of this formula, so none was compared.", "r²SCAN can give a metal moments that are too large, or that the real one lacks, and can choose the wrong order."], "structure": {"cell": {"a": 8.937, "b": 3.982, "c": 7.806, "beta": 117.48}, "sites": [["V", "4i", 0.1296, 0, 0.1904], ["V", "4i", 0.1359, 0, 0.6754], ["V", "4i", 0.3671, 0, 0.0616], ["Pd", "4i", 0.3765, 0, 0.5622], ["C", "4i", 0.1166, 0, 0.9222]], "relaxed_in": "r²SCAN", "before_relaxation": {"source": "a calculated one from the Alexandria database", "space_group": "C2/m", "cell": {"a": 8.972, "b": 4.051, "c": 7.762, "beta": 117.82}, "sites": [["V", "4i", 0.1277, 0, 0.1894], ["V", "4i", 0.1353, 0, 0.6761], ["V", "4i", 0.3685, 0, 0.0603], ["Pd", "4i", 0.376, 0, 0.5617], ["C", "4i", 0.1177, 0, 0.9232]]}}, "values": {"formation_energy_eV_per_atom": -0.34, "energy_above_hull_meV_per_atom": 108, "cohesive_energy_eV_per_atom": 5.49, "band_gap_eV": 0.0, "states_at_fermi_level_per_eV_per_atom": 0.76, "unenhanced_sommerfeld_coefficient_mJ_per_K2_per_mol_of_atoms": 1.78, "density_g_per_cm3": 7.31, "volume_Å3_per_atom": 12.32, "magnetic_order": "antiferromagnetic", "kind_of_order_is_decided_in_this_method": true, "net_moment_μB_per_formula_unit": 0.0, "dimensions_of_bonding": 3, "is_polar": false, "nearest_neighbours_Å": {"V–C": 1.96, "V–Pd": 2.68}, "neighbours": {"V1": "2 C at 1.96 and 2.04 Å (91° apart), 3 Pd (1 at 2.72 and 2 at 2.79 Å) and 9 V at 2.73 to 3.00 Å", "V2": "1 C at 2.01 Å, 5 Pd (1 at 2.68, 2 at 2.69 and 2 at 2.87 Å) and 7 V at 2.69 to 3.00 Å", "V3": "3 C (1 at 1.99 and 2 at 2.00 Å), 11 V at 2.72 to 2.95 Å and 1 Pd at 2.77 Å", "Pd": "9 V at 2.68 to 2.87 Å and 3 Pd (1 at 2.79 and 2 at 2.83 Å) [cuboctahedron]", "C": "6 V at 1.96 to 2.04 Å [CV₆ octahedron, angles 86 to 98°]"}, "lowest_mixture_of_other_formulas": [{"formula": "V2C", "space_group": "Pnma", "share_of_atoms": 0.6, "formation_energy_eV_per_atom": -0.572, "structure_is_by_analogy": true}, {"formula": "V3Pd2", "space_group": "I4/mmm", "share_of_atoms": 0.25, "formation_energy_eV_per_atom": -0.228, "structure_is_from": "OQMD"}, {"formula": "VPd2", "space_group": "Immm", "share_of_atoms": 0.15, "formation_energy_eV_per_atom": -0.314, "structure_is_from": "the Materials Project"}], "energy_above_that_mixture_meV_per_atom": 108}, "notes_on_the_results": {"notes": ["Through its 2 C, V1 shares an edge with 1 V, and corners with 8 V (V–C–V 86 to 174°). Through its 1 C, V2 shares corners with 5 V (V–C–V 87 to 173°). Through its 3 C, V3 shares edges with 2 V, and corners with 11 V (V–C–V 86 to 174°). That count leaves out Pd.", "The formation energy is relative to bcc V, fcc Pd (ferromagnetic in r²SCAN, unlike the real metal; the moments lower that metal by about 10 meV per Pd atom) and graphite.", "The V₂C in the mixture lies 9 meV per atom below a measured form, which is in space group Pbcn (COD 1533881)."]}, "run_times": {"relaxation_and_ground_state": ["The learned potential PET-OMat, first guess at the structure, which DFT may not use (10 atoms): 9 s on 4 vCPUs (Intel Xeon).", "r²SCAN single point, 2 runs (10 atoms): 11 s (288 k-points, light settings) and 16 s (81 k-points, spin-polarised) on 4 vCPUs (Intel Xeon).", "r²SCAN single point, 18 runs (spin-polarised): from 7 s (10 atoms, 288 k-points, light settings) to 45 s (20 atoms, 400 k-points) on 16 vCPUs, summing to 5.2 min.", "r²SCAN relaxation, 4 runs (spin-polarised): from 17 s (10 atoms, 324 k-points, 7 steps) to 36 s (20 atoms, 168 k-points, 6 steps) on 16 vCPUs (AMD EPYC), summing to 1.8 min.", "r²SCAN single point with band energies (20 atoms, 400 k-points, bands at 274 k-points, spin-polarised): 50 s on 16 vCPUs (AMD EPYC).", "Together these used 2.1 vCPU-hours."]}}